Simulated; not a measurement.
{"formula": "BaSe", "space_group": "Fm-3m", "property": "the elastic constants, and the bulk, shear and Young's moduli, in a hybrid", "method": {"name": "small strains in a hybrid, starting from the crystal as relaxed in HSEsol", "program": "dft", "run_in": "HSEsol", "as_run": ["The DFT code strained the relaxed crystal in HSEsol. Its stresses are corrected for a coarse k-mesh by runs of r²SCAN."], "in_general": "The crystal is strained slightly along each independent direction, in the hybrid that relaxed it and its own magnetic order. Each cell's atoms are relaxed on a coarse k-mesh, and r²SCAN's change of stress on a fine one corrects for that, except in a magnetic or correlated insulator, or where a strain nearly closes r²SCAN's gap. The moduli are Hill's means at 0 K. The DFT code relaxes the crystal and each strained cell's atoms, and gives the stresses. Our own scripts combine them and fit the constants."}, "notes": ["The DFT code strained the relaxed crystal in HSEsol. Its stresses are corrected for a coarse k-mesh by runs of r²SCAN."], "structure": {"cell": {"a": 6.564}, "sites": [["Ba", "4a", 0, 0, 0], ["Se", "4b", 0.5, 0.5, 0.5]], "relaxed_in": "HSEsol", "starting_structure": "a measured one from the Crystallography Open Database"}, "values": {"bulk_modulus_in_GPa": 41, "shear_modulus_in_GPa": 24, "Young's_modulus_in_GPa": 60}, "notes_on_the_results": {"notes": ["Elastic constants in GPa (atoms relaxed under strains of about 1%): C₁₁ = 94.9, C₁₂ = 14.4, C₄₄ = 16.5.", "A polycrystal, by Hill's mean: bulk modulus 41.2 GPa, shear modulus 23.8 GPa, Young's modulus 59.9 GPa, Poisson's ratio 0.26.", "Held at the hybrid's lattice and not its own, and with its atoms relaxed, r²SCAN gives a bulk modulus of 45.6 GPa and a shear modulus of 24.4 GPa."]}, "run_times": {"this_calculation": ["r²SCAN relaxation in a fixed cell for the elastic constants, 3 runs (2 atoms, 7×7×7 k-mesh, 1 step): 3 to 6 s each on 4 vCPUs (AMD EPYC), summing to 15 s.", "HSEsol relaxation in a fixed cell for the elastic constants, 2 runs (2 atoms, 4×4×4 k-mesh, 1 step): 8 to 11 s each on 16 vCPUs (AMD EPYC).", "r²SCAN single point for the elastic constants, 4 runs (2 atoms): from 2 s (4×4×4 k-mesh) to 5 s (7×7×7 k-mesh) on 4 vCPUs (AMD EPYC), summing to 13 s.", "Together these used 6.9 vCPU-minutes."]}}